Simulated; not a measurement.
{"pair": "Br–Ag", "atomic_numbers": [35, 47], "series": ["Short-range repulsion between Br and another atom", "Short-range repulsion between Ag and another atom"], "about": "The energy of two neutral atoms as they're pushed together, over that of the separate atoms in the same method. It sets how an ion scatters and slows in plasma etching, sputtering and implantation. Each value is that of the lowest electronic state found with the nuclei at rest. A real collision can be too fast to stay in that state, and can eject electrons, and in a solid the neighbours change the last few eV.", "method": "All-electron calculations in PySCF, spin-unrestricted, with scalar relativity (spin-free X2C), Gaussian nuclei, density fitting and no spin–orbit coupling. The basis is Dyall's uncontracted all-electron triple-zeta one, to which we added even-tempered diffuse functions, and d and f functions in its gaps. It has no counterpoise correction. Of the functionals, r²SCAN is the main one, and only ωB97M-V has a term for dispersion.", "search": "At each distance r²SCAN searched the spins and the numbers of filled σ, π, δ and φ orbitals, in the like double-zeta basis, with real orbitals and the symmetry C2v. It moved one electron at a time, tried the neighbouring distances' configurations and orbitals, and tried opposite spins on the two atoms. The other methods ranked up to twelve of its configurations within 2 eV of its lowest, in that basis. Its own lowest few and each of theirs were then run in the triple-zeta basis, where each method gives its lowest. They all start from r²SCAN's orbitals, so they can miss a state that it puts higher or lacks, as where Hartree–Fock would part the two spins further, or slide into another of the same symmetry. No solution's stability was tested, so one may be a saddle point, and too high. For each free atom, up to eight within 2 eV were run in every method. A d-block atom was also run from every high-spin filling of its s and d orbitals, and of their hybrids. Under about 100 eV, Hartree–Fock then made a like search of its own for the pair, and gives the lower of its two results. MP2 and CCSD(T) weren't run on that search's states.", "correlated_methods": "CCSD(T) is unrestricted MP2 in the triple-zeta basis, plus the difference between CCSD(T) and MP2 in the double-zeta one, without its highest empty orbitals. For the pair it's the lowest over the configurations that are lowest in r²SCAN, ωB97M-V or MP2. A run with an amplitude over 0.6 has broken down, and isn't counted, for the pair or for an atom. CCSD(T) also needs the same Hartree–Fock determinant in both bases. So under 100 eV it isn't given where a jump in the difference between their MP2 correlation energies suggests otherwise, as at about 0.2% of points. MP2 and CCSD(T) correlate the outer 36 of the 82 electrons, and are given only at distances where a gap still lies between those and the rest. In MP2 tests of four heavy pairs that freeze shallow shells, that raised the repulsion by up to 4% at 20 to 110 eV, and by up to 16% at a few eV.", "formulas": "ZBL, Kr–C and Molière aren't calculations of this pair. They're the general screened Coulomb formulas that simulators of sputtering and implantation use, with the last two on Firsov's screening length, as in SDTrimSP's manual (Mutzke et al., report IPP 2019-02).", "numerical_checks": "A sample of 89 pairs was searched again, about twice as widely. Atoms with open d shells are the hardest to search, and there is one such atom in 39 of those pairs, and two in 14. Of the sample's 1845 distances, the second search was over 0.05 eV lower at 5 (at worst by 0.08 eV, for Mg–La at 2.2 Å, or 4% of its energy of 2.11 eV), and the first at 4 (at worst by 0.12 eV, for Br–Zr at 2 Å, or 7.1% of its energy of -1.67 eV). At 24 test geometries of 12 pairs, a much finer grid, exact integrals on the same density, and dropping fewer nearly dependent functions each moved r²SCAN's repulsion by at most 0.004 eV, and at most 0.7%.", "lab_check": "This sort of pair hasn't been checked against measurements, which we have only for pairs of noble gases. Pairs of noble gases missed our check against 26 curves of 14 pairs, which were fitted to the scattering of fast beams between 1954 and 1974, and mostly come from one review (Leonas, Sov. Phys. Usp. 15, 266 (1973)). At the middles of those curves, from 0.4 to 78 eV, r²SCAN's closest approach is off by a mean 5.4% (the mark was 5%, the signed mean is +3.7% and the worst 13%), CCSD(T)'s by 5.4% and the ZBL formula's by 9.7%. In its changes between pairs, of a mean 0.61 Å, r²SCAN is off by 21% (the mark was a third), with the right sign in 219 of the 222 over 0.1 Å.", "free_atoms_in_r²SCAN": {"Br": {"spin": 1, "highest_filled_level_eV": -7.75}, "Ag": {"spin": 1, "highest_filled_level_eV": -4.94}}, "energies_eV": [{"distance_Å": 0.3, "r²SCAN": 9965.5, "LDA": 9939.8, "PBE0": 9959.4, "ωB97M-V": 9965.1, "Hartree–Fock": 9978.2, "ZBL": 10190.1, "Kr–C": 9763.6, "Molière": 10326.6}, {"distance_Å": 0.35, "r²SCAN": 6718.7, "LDA": 6698.2, "PBE0": 6714.3, "ωB97M-V": 6719.2, "Hartree–Fock": 6729.0, "ZBL": 6835.0, "Kr–C": 6547.2, "Molière": 7239.2}, {"distance_Å": 0.4, "r²SCAN": 4760.9, "LDA": 4744.0, "PBE0": 4758.3, "ωB97M-V": 4762.1, "Hartree–Fock": 4773.4, "ZBL": 4744.6, "Kr–C": 4532.6, "Molière": 5234.4}, {"distance_Å": 0.45, "r²SCAN": 3368.6, "LDA": 3355.9, "PBE0": 3366.1, "ωB97M-V": 3369.1, "Hartree–Fock": 3374.0, "MP2": 3369.2, "CCSD(T)": 3370.1, "ZBL": 3385.2, "Kr–C": 3219.6, "Molière": 3869.3}, {"distance_Å": 0.5, "r²SCAN": 2406.7, "LDA": 2396.4, "PBE0": 2405.0, "ωB97M-V": 2407.4, "Hartree–Fock": 2411.0, "MP2": 2406.3, "CCSD(T)": 2407.1, "ZBL": 2470.0, "Kr–C": 2336.2, "Molière": 2907.0}, {"distance_Å": 0.6, "r²SCAN": 1334.1, "LDA": 1326.6, "PBE0": 1333.4, "ωB97M-V": 1335.0, "Hartree–Fock": 1338.4, "MP2": 1333.6, "CCSD(T)": 1334.4, "ZBL": 1385.4, "Kr–C": 1294.8, "Molière": 1698.3}, {"distance_Å": 0.7, "r²SCAN": 799.1, "LDA": 792.6, "PBE0": 798.8, "ωB97M-V": 800.2, "Hartree–Fock": 804.3, "MP2": 799.0, "CCSD(T)": 799.8, "ZBL": 819.0, "Kr–C": 756.5, "Molière": 1024.0}, {"distance_Å": 0.8, "r²SCAN": 491.8, "LDA": 486.4, "PBE0": 491.7, "ωB97M-V": 492.8, "Hartree–Fock": 497.7, "MP2": 490.9, "CCSD(T)": 492.4, "ZBL": 503.4, "Kr–C": 459.5, "Molière": 631.1}, {"distance_Å": 0.9, "r²SCAN": 300.3, "LDA": 296.2, "PBE0": 300.3, "ωB97M-V": 301.2, "Hartree–Fock": 305.0, "MP2": 299.3, "CCSD(T)": 300.6, "ZBL": 319.0, "Kr–C": 287.3, "Molière": 395.2}, {"distance_Å": 1.0, "r²SCAN": 183.1, "LDA": 179.9, "PBE0": 183.3, "ωB97M-V": 183.9, "Hartree–Fock": 186.9, "MP2": 182.1, "CCSD(T)": 183.2, "ZBL": 207.3, "Kr–C": 183.5, "Molière": 250.7}, {"distance_Å": 1.1, "r²SCAN": 113.1, "LDA": 110.5, "PBE0": 113.3, "ωB97M-V": 113.8, "Hartree–Fock": 116.4, "MP2": 112.0, "CCSD(T)": 113.1, "ZBL": 137.7, "Kr–C": 119.1, "Molière": 160.6}, {"distance_Å": 1.2, "r²SCAN": 70.73, "LDA": 68.5, "PBE0": 70.99, "ωB97M-V": 71.43, "Hartree–Fock": 73.88, "MP2": 69.78, "CCSD(T)": 70.79, "ZBL": 93.24, "Kr–C": 78.3, "Molière": 103.8}, {"distance_Å": 1.3, "r²SCAN": 44.47, "LDA": 42.5, "PBE0": 44.73, "ωB97M-V": 45.09, "Hartree–Fock": 47.51, "MP2": 43.61, "CCSD(T)": 44.58, "ZBL": 64.26, "Kr–C": 51.97, "Molière": 67.5}, {"distance_Å": 1.4, "r²SCAN": 27.72, "LDA": 25.96, "PBE0": 27.98, "ωB97M-V": 28.27, "Hartree–Fock": 30.63, "MP2": 26.97, "CCSD(T)": 27.87, "ZBL": 45.01, "Kr–C": 34.77, "Molière": 44.18}, {"distance_Å": 1.5, "r²SCAN": 16.81, "LDA": 15.24, "PBE0": 17.06, "ωB97M-V": 17.28, "Hartree–Fock": 19.55, "MP2": 16.17, "CCSD(T)": 16.99, "ZBL": 32.0, "Kr–C": 23.41, "Molière": 29.06}, {"distance_Å": 1.6, "r²SCAN": 9.62, "LDA": 8.231, "PBE0": 9.857, "ωB97M-V": 10.02, "Hartree–Fock": 12.16, "MP2": 9.089, "CCSD(T)": 9.807, "ZBL": 23.05, "Kr–C": 15.84, "Molière": 19.2}, {"distance_Å": 1.8, "r²SCAN": 1.767, "LDA": 0.684, "PBE0": 1.966, "ωB97M-V": 2.012, "Hartree–Fock": 3.827, "MP2": 1.416, "CCSD(T)": 1.94, "ZBL": 12.4, "Kr–C": 7.351, "Molière": 8.477}, {"distance_Å": 2.0, "r²SCAN": -1.522, "LDA": -2.359, "PBE0": -1.364, "ωB97M-V": -1.411, "Hartree–Fock": 0.084, "MP2": -1.727, "CCSD(T)": -1.37, "ZBL": 6.935, "Kr–C": 3.457, "Molière": 3.79}, {"distance_Å": 2.2, "r²SCAN": -2.733, "LDA": -3.381, "PBE0": -2.606, "ωB97M-V": -2.714, "Hartree–Fock": -1.484, "MP2": -2.821, "CCSD(T)": -2.591, "ZBL": 4.001, "Kr–C": 1.643, "Molière": 1.711}], "closest_approach": {"about": "The turning point of a head-on collision with that energy in the centre-of-mass frame, by interpolating each method's energies.", "values": [{"energy_eV": 1, "distance_Å": {"r²SCAN": 1.834, "LDA": 1.786, "PBE0": 1.842, "ωB97M-V": 1.843, "Hartree–Fock": 1.933, "MP2": 1.818, "CCSD(T)": 1.841, "ZBL": 2.742, "Kr–C": 2.335, "Molière": 2.336}, "formulas'_errors_in_%_of_r²SCAN's_distance": {"ZBL": 49.5, "Kr–C": 27.3, "Molière": 27.4}, "of_the_methods_but_Hartree–Fock": {"spread_in_%_of_r²SCAN's_distance": 3.1, "against_ZBL": "all stop the atoms closer together"}}, {"energy_eV": 3, "distance_Å": {"r²SCAN": 1.754, "LDA": 1.717, "PBE0": 1.761, "ωB97M-V": 1.764, "Hartree–Fock": 1.832, "MP2": 1.741, "CCSD(T)": 1.76, "ZBL": 2.308, "Kr–C": 2.038, "Molière": 2.059}, "formulas'_errors_in_%_of_r²SCAN's_distance": {"ZBL": 31.6, "Kr–C": 16.2, "Molière": 17.4}, "of_the_methods_but_Hartree–Fock": {"spread_in_%_of_r²SCAN's_distance": 2.6, "against_ZBL": "all stop the atoms closer together"}}, {"energy_eV": 10, "distance_Å": {"r²SCAN": 1.594, "LDA": 1.57, "PBE0": 1.598, "ωB97M-V": 1.6, "Hartree–Fock": 1.638, "MP2": 1.584, "CCSD(T)": 1.597, "ZBL": 1.873, "Kr–C": 1.719, "Molière": 1.759}, "formulas'_errors_in_%_of_r²SCAN's_distance": {"ZBL": 17.5, "Kr–C": 7.9, "Molière": 10.4}, "of_the_methods_but_Hartree–Fock": {"spread_in_%_of_r²SCAN's_distance": 1.9, "against_ZBL": "all stop the atoms closer together"}}, {"energy_eV": 30, "distance_Å": {"r²SCAN": 1.384, "LDA": 1.371, "PBE0": 1.385, "ωB97M-V": 1.387, "Hartree–Fock": 1.405, "MP2": 1.378, "CCSD(T)": 1.385, "ZBL": 1.519, "Kr–C": 1.437, "Molière": 1.492}, "formulas'_errors_in_%_of_r²SCAN's_distance": {"ZBL": 9.8, "Kr–C": 3.9, "Molière": 7.9}, "of_the_methods_but_Hartree–Fock": {"spread_in_%_of_r²SCAN's_distance": 1.2, "against_ZBL": "all stop the atoms closer together"}}, {"energy_eV": 100, "distance_Å": {"r²SCAN": 1.126, "LDA": 1.121, "PBE0": 1.126, "ωB97M-V": 1.128, "Hartree–Fock": 1.133, "MP2": 1.124, "CCSD(T)": 1.126, "ZBL": 1.182, "Kr–C": 1.141, "Molière": 1.209}, "formulas'_errors_in_%_of_r²SCAN's_distance": {"ZBL": 4.9, "Kr–C": 1.4, "Molière": 7.3}, "of_the_methods_but_Hartree–Fock": {"spread_in_%_of_r²SCAN's_distance": 0.6, "against_ZBL": "all stop the atoms closer together"}}, {"energy_eV": 300, "distance_Å": {"r²SCAN": 0.9, "LDA": 0.897, "PBE0": 0.9, "ωB97M-V": 0.901, "Hartree–Fock": 0.903, "MP2": 0.899, "CCSD(T)": 0.9, "ZBL": 0.914, "Kr–C": 0.891, "Molière": 0.96}, "formulas'_errors_in_%_of_r²SCAN's_distance": {"ZBL": 1.5, "Kr–C": -1.1, "Molière": 6.7}, "of_the_methods_but_Hartree–Fock": {"spread_in_%_of_r²SCAN's_distance": 0.4, "against_ZBL": "all stop the atoms closer together"}}, {"energy_eV": 1000, "distance_Å": {"r²SCAN": 0.655, "LDA": 0.654, "PBE0": 0.655, "ωB97M-V": 0.655, "Hartree–Fock": 0.656, "MP2": 0.655, "CCSD(T)": 0.655, "ZBL": 0.661, "Kr–C": 0.647, "Molière": 0.705}, "formulas'_errors_in_%_of_r²SCAN's_distance": {"ZBL": 0.9, "Kr–C": -1.2, "Molière": 7.6}, "of_the_methods_but_Hartree–Fock": {"spread_in_%_of_r²SCAN's_distance": 0.2, "against_ZBL": "all stop the atoms closer together"}}, {"energy_eV": 3000, "distance_Å": {"r²SCAN": 0.467, "LDA": 0.4664, "PBE0": 0.4669, "ωB97M-V": 0.467, "Hartree–Fock": 0.4672, "MP2": 0.4667, "CCSD(T)": 0.4667, "ZBL": 0.4688, "Kr–C": 0.4608, "Molière": 0.4944}, "formulas'_errors_in_%_of_r²SCAN's_distance": {"ZBL": 0.4, "Kr–C": -1.3, "Molière": 5.9}, "of_the_methods_but_Hartree–Fock": {"spread_in_%_of_r²SCAN's_distance": 0.1, "against_ZBL": "all stop the atoms closer together"}}]}, "momentum_transfer_cross_section": {"about": "The classical scattering integral of 1 − cos θ over the impact area, at that energy in the centre-of-mass frame, by our own quadrature. A calculated curve counts only where it's positive, so the pair's attraction is left out. The nuclear stopping is the energy that the moving atom loses to one at rest, integrated over the impact area, and so is that area times half its loss in a head-on collision. It's for the elements' mean masses, and leaves out electronic stopping.", "values": [{"energy_eV": 100, "area_Å²": {"r²SCAN": 4.56, "LDA": 4.52, "PBE0": 4.57, "ωB97M-V": 4.58, "Hartree–Fock": 4.64, "MP2": 4.54, "CCSD(T)": 4.57, "ZBL": 5.1, "Kr–C": 4.71, "Molière": 5.21}, "formulas'_errors_in_%_of_r²SCAN's_area": {"ZBL": 11.7, "Kr–C": 3.3, "Molière": 14.2}, "nuclear_stopping": {"Br on Ag": {"energy_in_the_laboratory_eV": 174, "eV_Å²": {"r²SCAN": 389.0, "ZBL": 434.0}}, "Ag on Br": {"energy_in_the_laboratory_eV": 235, "eV_Å²": {"r²SCAN": 524.0, "ZBL": 586.0}}}}, {"energy_eV": 300, "area_Å²": {"r²SCAN": 2.98, "LDA": 2.96, "PBE0": 2.98, "ωB97M-V": 2.98, "Hartree–Fock": 3.0, "MP2": 2.97, "CCSD(T)": 2.98, "ZBL": 3.12, "Kr–C": 2.96, "Molière": 3.39}, "formulas'_errors_in_%_of_r²SCAN's_area": {"ZBL": 4.9, "Kr–C": -0.7, "Molière": 13.9}, "nuclear_stopping": {"Br on Ag": {"energy_in_the_laboratory_eV": 522, "eV_Å²": {"r²SCAN": 760.0, "ZBL": 797.0}}, "Ag on Br": {"energy_in_the_laboratory_eV": 705, "eV_Å²": {"r²SCAN": 1030.0, "ZBL": 1080.0}}}}, {"energy_eV": 1000, "area_Å²": {"r²SCAN": 1.68, "LDA": 1.67, "PBE0": 1.68, "ωB97M-V": 1.68, "Hartree–Fock": 1.69, "MP2": 1.68, "CCSD(T)": 1.68, "ZBL": 1.69, "Kr–C": 1.62, "Molière": 1.92}, "formulas'_errors_in_%_of_r²SCAN's_area": {"ZBL": 0.8, "Kr–C": -3.5, "Molière": 14.2}, "nuclear_stopping": {"Br on Ag": {"energy_in_the_laboratory_eV": 1741, "eV_Å²": {"r²SCAN": 1430.0, "ZBL": 1440.0}}, "Ag on Br": {"energy_in_the_laboratory_eV": 2350, "eV_Å²": {"r²SCAN": 1930.0, "ZBL": 1950.0}}}}, {"energy_eV": 3000, "area_Å²": {"r²SCAN": 0.875, "LDA": 0.873, "PBE0": 0.875, "ωB97M-V": 0.876, "Hartree–Fock": 0.876, "MP2": 0.875, "CCSD(T)": 0.875, "ZBL": 0.888, "Kr–C": 0.856, "Molière": 1.01}, "formulas'_errors_in_%_of_r²SCAN's_area": {"ZBL": 1.5, "Kr–C": -2.2, "Molière": 15.0}, "nuclear_stopping": {"Br on Ag": {"energy_in_the_laboratory_eV": 5222, "eV_Å²": {"r²SCAN": 2230.0, "ZBL": 2270.0}}, "Ag on Br": {"energy_in_the_laboratory_eV": 7050, "eV_Å²": {"r²SCAN": 3020.0, "ZBL": 3060.0}}}}]}, "electronic_states": {"about": "In r²SCAN. The screening is the energy as a share of the bare nuclei's repulsion. The spin is the excess of electrons with one spin over those with the other, or 2S. Where S² is well over S(S + 1), the determinant mixes several spin states, and its spin needn't be the true ground state's. Other methods' spins are given where their lowest configuration's differs. A dipole is positive if the second atom's end is. The next configuration's energy is over the lowest's, and is given only where one that was run lies within 1 eV. It has to differ in its numbers of σ, π, δ or φ electrons, or of doubly filled orbitals.", "values": [{"distance_Å": 0.3, "screening": 0.126, "electrons": "30 σ, 36 π, 12 δ, 4 φ", "spin": 0, "S²": 0.0, "highest_filled_level_eV": -1.72, "dipole_D": -2.19, "starts_tried": 12}, {"distance_Å": 0.35, "screening": 0.0993, "electrons": "31 σ, 36 π, 12 δ, 3 φ", "spin": 2, "S²": 2.0, "highest_filled_level_eV": -2.33, "dipole_D": 1.35, "next_configuration_eV": 0.76, "starts_tried": 20}, {"distance_Å": 0.4, "screening": 0.0804, "electrons": "32 σ, 36 π, 12 δ, 2 φ", "spin": 0, "S²": 1.0, "highest_filled_level_eV": -1.97, "dipole_D": -1.96, "spin_in_other_methods": {"LDA": 2, "PBE0": 2, "ωB97M-V": 2, "Hartree–Fock": 2}, "next_configuration_eV": 0.8, "starts_tried": 20}, {"distance_Å": 0.45, "screening": 0.064, "electrons": "34 σ, 36 π, 12 δ", "spin": 2, "S²": 2.0, "highest_filled_level_eV": -2.82, "dipole_D": 1.21, "next_configuration_eV": 0.44, "starts_tried": 18}, {"distance_Å": 0.5, "screening": 0.0508, "electrons": "34 σ, 36 π, 12 δ", "spin": 2, "S²": 2.0, "highest_filled_level_eV": -2.86, "dipole_D": 1.28, "next_configuration_eV": 0.71, "starts_tried": 15}, {"distance_Å": 0.6, "screening": 0.0338, "electrons": "34 σ, 36 π, 12 δ", "spin": 2, "S²": 2.0, "highest_filled_level_eV": -3.03, "dipole_D": -0.57, "starts_tried": 13}, {"distance_Å": 0.7, "screening": 0.0236, "electrons": "34 σ, 36 π, 12 δ", "spin": 0, "S²": 0.39, "highest_filled_level_eV": -2.94, "dipole_D": 0.9, "spin_in_other_methods": {"Hartree–Fock": 2}, "next_configuration_eV": 0.58, "starts_tried": 9}, {"distance_Å": 0.8, "screening": 0.0166, "electrons": "34 σ, 36 π, 12 δ", "spin": 0, "S²": 0.0, "highest_filled_level_eV": -3.77, "dipole_D": -0.87, "starts_tried": 6}, {"distance_Å": 0.9, "screening": 0.0114, "electrons": "34 σ, 36 π, 12 δ", "spin": 0, "S²": 0.0, "highest_filled_level_eV": -5.65, "dipole_D": -1.01, "starts_tried": 5}, {"distance_Å": 1.0, "screening": 0.00773, "electrons": "34 σ, 36 π, 12 δ", "spin": 0, "S²": 0.0, "highest_filled_level_eV": -6.32, "dipole_D": -0.16, "starts_tried": 5}, {"distance_Å": 1.1, "screening": 0.00525, "electrons": "34 σ, 36 π, 12 δ", "spin": 0, "S²": 0.0, "highest_filled_level_eV": -6.67, "dipole_D": 0.66, "starts_tried": 5}, {"distance_Å": 1.2, "screening": 0.00358, "electrons": "34 σ, 36 π, 12 δ", "spin": 0, "S²": 0.0, "highest_filled_level_eV": -6.8, "dipole_D": 1.32, "starts_tried": 5}, {"distance_Å": 1.3, "screening": 0.00244, "electrons": "34 σ, 36 π, 12 δ", "spin": 0, "S²": 0.0, "highest_filled_level_eV": -6.61, "dipole_D": 1.83, "starts_tried": 5}, {"distance_Å": 1.4, "screening": 0.00164, "electrons": "34 σ, 36 π, 12 δ", "spin": 0, "S²": 0.0, "highest_filled_level_eV": -6.49, "dipole_D": 2.24, "starts_tried": 5}, {"distance_Å": 1.5, "screening": 0.00106, "electrons": "34 σ, 36 π, 12 δ", "spin": 0, "S²": 0.0, "highest_filled_level_eV": -6.41, "dipole_D": 2.58, "starts_tried": 6}, {"distance_Å": 1.6, "screening": 0.00065, "electrons": "34 σ, 36 π, 12 δ", "spin": 0, "S²": 0.0, "highest_filled_level_eV": -6.38, "dipole_D": 2.89, "starts_tried": 6}, {"distance_Å": 1.8, "screening": 0.000134, "electrons": "34 σ, 36 π, 12 δ", "spin": 0, "S²": 0.0, "highest_filled_level_eV": -6.37, "dipole_D": 3.45, "starts_tried": 6}, {"distance_Å": 2.0, "screening": -0.000128, "electrons": "34 σ, 36 π, 12 δ", "spin": 0, "S²": 0.0, "highest_filled_level_eV": -6.39, "dipole_D": 3.99, "starts_tried": 7}, {"distance_Å": 2.2, "screening": -0.000254, "electrons": "34 σ, 36 π, 12 δ", "spin": 0, "S²": 0.0, "highest_filled_level_eV": -6.39, "dipole_D": 4.55, "starts_tried": 8}]}, "convergence_with_the_basis": [{"distance_Å": 0.45, "r²SCAN_eV": {"double_zeta": 3397.9, "triple_zeta": 3368.6, "quadruple_zeta": 3364.9}, "triple_over_quadruple_in_%": 0.1}, {"distance_Å": 0.9, "r²SCAN_eV": {"double_zeta": 302.7, "triple_zeta": 300.3, "quadruple_zeta": 299.3}, "triple_over_quadruple_in_%": 0.3}, {"distance_Å": 1.4, "r²SCAN_eV": {"double_zeta": 28.17, "triple_zeta": 27.72, "quadruple_zeta": 27.58}, "triple_over_quadruple_in_%": 0.5}, {"distance_Å": 1.8, "r²SCAN_eV": {"double_zeta": 1.799, "triple_zeta": 1.767, "quadruple_zeta": 1.743}, "triple_over_quadruple_in_%": 1.4}], "against_VASP": {"about": "How close VASP's PAW files can come. These are other runs than those above: r²SCAN without spin and with Fermi smearing of 0.3 eV, for the pair and its atoms, so that both codes treat spin and occupations alike. The values are free energies. VASP had its PBE-made files, a cubic box of 11 Å and the stated cutoff. Its error is against PySCF with all electrons, and includes those of its frozen cores, its overlapping spheres, its cutoff and its box, and that of PySCF's basis. The box's reached 3.5% in tests with Cs, at 3 eV. VASP's error is given as a percentage only where the all-electron repulsion is over 3 eV. A null is a run that didn't converge or finish, as VASP's may not where its spheres overlap far.", "values": [{"distance_Å": 1.0, "all_electrons_eV": 183.5, "VASP_eV": {"Br and Ag at 400 eV": 127.6, "Br and Ag_pv at 400 eV": 146.0, "Br_GW and Ag_sv_GW at 900 eV": 137.5}, "error_in_%": {"Br and Ag at 400 eV": -30.4, "Br and Ag_pv at 400 eV": -20.4, "Br_GW and Ag_sv_GW at 900 eV": -25.0}}, {"distance_Å": 1.1, "all_electrons_eV": 113.4, "VASP_eV": {"Br and Ag at 400 eV": 88.53, "Br and Ag_pv at 400 eV": 96.63, "Br_GW and Ag_sv_GW at 900 eV": 90.48}, "error_in_%": {"Br and Ag at 400 eV": -21.9, "Br and Ag_pv at 400 eV": -14.8, "Br_GW and Ag_sv_GW at 900 eV": -20.2}}, {"distance_Å": 1.2, "all_electrons_eV": 71.08, "VASP_eV": {"Br and Ag at 400 eV": 61.4, "Br and Ag_pv at 400 eV": 64.25, "Br_GW and Ag_sv_GW at 900 eV": 60.41}, "error_in_%": {"Br and Ag at 400 eV": -13.6, "Br and Ag_pv at 400 eV": -9.6, "Br_GW and Ag_sv_GW at 900 eV": -15.0}}, {"distance_Å": 1.3, "all_electrons_eV": 44.82, "VASP_eV": {"Br and Ag at 400 eV": 41.78, "Br and Ag_pv at 400 eV": 42.43, "Br_GW and Ag_sv_GW at 900 eV": 40.39}, "error_in_%": {"Br and Ag at 400 eV": -6.8, "Br and Ag_pv at 400 eV": -5.3, "Br_GW and Ag_sv_GW at 900 eV": -9.9}}, {"distance_Å": 1.4, "all_electrons_eV": 28.06, "VASP_eV": {"Br and Ag at 400 eV": 27.39, "Br and Ag_pv at 400 eV": 27.44, "Br_GW and Ag_sv_GW at 900 eV": 26.51}, "error_in_%": {"Br and Ag at 400 eV": -2.4, "Br and Ag_pv at 400 eV": -2.2, "Br_GW and Ag_sv_GW at 900 eV": -5.5}}, {"distance_Å": 1.5, "all_electrons_eV": 17.15, "VASP_eV": {"Br and Ag at 400 eV": 17.1, "Br and Ag_pv at 400 eV": 17.09, "Br_GW and Ag_sv_GW at 900 eV": 16.73}, "error_in_%": {"Br and Ag at 400 eV": -0.3, "Br and Ag_pv at 400 eV": -0.3, "Br_GW and Ag_sv_GW at 900 eV": -2.5}}, {"distance_Å": 1.6, "all_electrons_eV": 9.965, "VASP_eV": {"Br and Ag at 400 eV": 9.994, "Br and Ag_pv at 400 eV": 10.02, "Br_GW and Ag_sv_GW at 900 eV": 9.876}, "error_in_%": {"Br and Ag at 400 eV": 0.3, "Br and Ag_pv at 400 eV": 0.6, "Br_GW and Ag_sv_GW at 900 eV": -0.9}}, {"distance_Å": 1.8, "all_electrons_eV": 2.11, "VASP_eV": {"Br and Ag at 400 eV": 2.101, "Br and Ag_pv at 400 eV": 2.133, "Br_GW and Ag_sv_GW at 900 eV": 2.087}}, {"distance_Å": 2.0, "all_electrons_eV": -1.181, "VASP_eV": {"Br and Ag at 400 eV": -1.195, "Br and Ag_pv at 400 eV": -1.167, "Br_GW and Ag_sv_GW at 900 eV": -1.201}}, {"distance_Å": 2.2, "all_electrons_eV": -2.397, "VASP_eV": {"Br and Ag at 400 eV": -2.394, "Br and Ag_pv at 400 eV": -2.376, "Br_GW and Ag_sv_GW at 900 eV": -2.407}}]}, "run_times": ["a free atom's levels in PySCF, in r²SCAN and then Hartree–Fock, to choose its frozen core, 2 runs (1 atoms): 4 to 5 s each on 16 vCPUs (AMD EPYC).", "all-electron runs of a free atom in PySCF: a search of its configurations in r²SCAN, and then LDA, PBE0, ωB97M-V, Hartree–Fock, MP2 and CCSD(T), 2 runs (1 atoms): 13 to 135 s each on 16 vCPUs (AMD EPYC).", "all-electron runs of the pair at each distance in PySCF: a search of its configurations in r²SCAN, and then LDA, PBE0, ωB97M-V, Hartree–Fock, MP2 and CCSD(T) (2 atoms): 3,296 s on 32 vCPUs (Intel Xeon).", "a search of the pair's configurations, in all-electron Hartree–Fock in PySCF (2 atoms): 683 s on 16 vCPUs (AMD EPYC).", "all-electron runs of a free atom in PySCF, from each high-spin filling of its s and d orbitals: r²SCAN, LDA, PBE0, ωB97M-V, Hartree–Fock, MP2 and CCSD(T) (1 atoms): 34 s on 16 vCPUs (AMD EPYC).", "all-electron r²SCAN single points without spin in PySCF, of the pair and its atoms (2 atoms): 125 s on 16 vCPUs (AMD EPYC)."]}